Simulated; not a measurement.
{"formula": "Ba3Ca3As4P2", "space_group": "P-62m", "property": "lattice thermal conductivity", "of": {"temperature_K": 300}, "method": {"name": "the phonons' Boltzmann equation with three-phonon, four-phonon and isotope scattering, and wave-like tunnelling between branches, on forces from r²SCAN+rVV10", "program": "The DFT code, phono3py 4.13 and FourPhonon 1.3, with our own scripts for the force constants", "known_error": "In our test of r²SCAN near 300 K on 44 crystals that are bonded in three dimensions, it lay typically 13% above single crystals' measured values and 50% above polycrystals', and one in ten was off by a factor of 2."}, "notes": ["Ba and Ca are ordered here on sites with like surroundings, over which a real sample may mix them at random. The conductivity is the ordered model's. Scattering by disorder is left out, so the disordered alloy's may be several times lower, above all where it mixes unlike masses.", "The conductivity is a mean over directions, for the perfect lattice as it is at 0 K, whether or not that survives to this temperature.", "The force constants were fitted to the forces in 90 randomly displaced supercells, with Born charges found by perturbation theory with r²SCAN.", "The strongest bonds set the cubic forces' share, which says little of a loosely held atom.", "The carriers' medians are weighted by the heat that each mode carries, and that of the free path needn't be the product of the other two. These medians follow whichever modes still carry the heat, so more scattering can raise them.", "Branches are counted from the lowest at each wavevector.", "The phonons' mesh has 891 wavevectors, and a listed mode's share of the heat is that of all its equivalent wavevectors together. The modes nearest Γ also stand for the longer waves that the mesh misses, so their shares, and those of the lowest frequencies, depend on the mesh.", "Tunnelling between branches is in the conductivity, and is left out of the shares of the heat and of the medians.", "Wavevectors q are in the reciprocal axes of the conventional cell."], "caution": "The crystal's structure or ground state is in some doubt; see the notes after the results.", "values": {"conductivity_W_per_m_K": 1.5, "conductivity_by_axis_W_per_m_K": {"a": 1.6, "b": 1.6, "c": 1.4}, "isotopically_pure_conductivity_W_per_m_K": 1.5, "conductivity_in_100_nm_grains_W_per_m_K": 1.0, "conductivity_by_axis_within_one_100_nm_grain_W_per_m_K": {"a": 1.1, "b": 1.1, "c": 1.0}, "frequency_below_which_heat_is_carried_in_100_nm_grains_cm-1": {"50%": 46, "90%": 107}, "percent_of_heat_by_the_lowest_three_branches_in_100_nm_grains": 70, "lattice_thermal_diffusivity_mm2_per_s": 1.2, "isochoric_heat_capacity_MJ_per_m3_K": 1.31, "heat_carriers": {"median_free_path_nm": 27, "median_speed_km_per_s": 2.2, "median_lifetime_ps": 11, "percent_of_heat_capacity_that_carries_half_the_heat": 0.6}, "frequency_below_which_heat_is_carried_cm-1": {"50%": 37, "90%": 83}, "percent_of_heat_by_frequency_cm-1": {"0 to 20": 19, "20 to 40": 36, "40 to 60": 22, "60 to 80": 13, "80 to 100": 3, "100 to 120": 2, "120 to 140": 2, "over 140": 3}, "percent_of_heat_by_branch": {"1": 22, "2": 23, "3": 35, "4": 2, "5": 2, "6": 2, "7 to 36": 14}, "modes_that_carry_the_most_heat": [{"branch": 3, "at": "q = (1/9, 0, 0)", "equivalent_wavevectors": 6, "frequency_cm-1": 22, "speed_km_per_s": 4.1, "lifetime_ps": 58, "percent_of_heat": 9.6}, {"branch": 2, "at": "q = (1/9, 0, 1/11)", "equivalent_wavevectors": 12, "frequency_cm-1": 16, "speed_km_per_s": 2.2, "lifetime_ps": 84, "percent_of_heat": 7.2}, {"branch": 1, "at": "q = (1/9, 0, 0)", "equivalent_wavevectors": 6, "frequency_cm-1": 12, "speed_km_per_s": 2.2, "lifetime_ps": 120, "percent_of_heat": 6.2}, {"branch": 3, "at": "q = (0, 0, 1/11)", "equivalent_wavevectors": 2, "frequency_cm-1": 21, "speed_km_per_s": 4.3, "lifetime_ps": 80, "percent_of_heat": 5.0}, {"branch": 3, "at": "q = (1/9, 0, 1/11)", "equivalent_wavevectors": 12, "frequency_cm-1": 30, "speed_km_per_s": 4.0, "lifetime_ps": 10, "percent_of_heat": 2.8}, {"branch": 3, "at": "q = (1/9, 1/9, 0)", "equivalent_wavevectors": 6, "frequency_cm-1": 37, "speed_km_per_s": 4.0, "lifetime_ps": 18, "percent_of_heat": 2.1}, {"branch": 1, "at": "q = (1/9, 0, 1/11)", "equivalent_wavevectors": 12, "frequency_cm-1": 16, "speed_km_per_s": 2.2, "lifetime_ps": 26, "percent_of_heat": 2.1}, {"branch": 3, "at": "q = (2/9, 0, 0)", "equivalent_wavevectors": 6, "frequency_cm-1": 42, "speed_km_per_s": 3.8, "lifetime_ps": 18, "percent_of_heat": 1.8}], "heat_capacity_weighted_anharmonic_linewidth_percent_of_frequency": 3.6, "cubic_forces_at_classical_thermal_displacements_percent_of_harmonic": 21, "four_phonon_percent_of_heat_carrying_phonons_scattering": 8, "tunnelling_percent_of_conductivity": 8}, "structure": {"cell": {"a": 8.148, "c": 6.315}, "sites": [["Ba", "3f", 0.3578, 0, 0], ["Ca", "3g", 0.6937, 0, 0.5], ["As", "4h", "1/3", "2/3", 0.3065], ["P", "2e", 0, 0, 0.1889]], "relaxed_in": "r²SCAN+rVV10", "starting_structure": "a calculated one from the Open Quantum Materials Database"}, "ground_state": {"method": "r²SCAN+rVV10", "program": "dft", "energy_above_hull_meV_per_atom": 65, "magnetic_order": "none"}, "notes_on_the_results": {"notes": ["The conductivity would be 8% higher without four-phonon scattering, and unchanged in the relaxation-time approximation.", "Our own correction for the longest sound waves, which phono3py's mesh samples poorly, gives 13% of the conductivity.", "The grains' walls are taken to scatter every phonon. The conductivity in grains includes 0.13 W/(m K) of tunnelling, which was calculated again with the walls' scattering added to the modes' widths. The values by axis within one grain include tunnelling.", "Tunnelling isn't calculated again for the mean values without four-phonon scattering and with one isotope of each element, but is held at 0.13 W/(m K).", "By the fitted force constants, the lowest optical mode at Γ is 69 cm⁻¹, with 50% of its kinetic energy on As and 49% on Ba; and the lowest mode of the waves that double the cell, at A, is 46 cm⁻¹, moving the atoms mostly perpendicular to c, with 54% of its kinetic energy on Ba and 37% on As. A mode can be low because its atoms are heavy, so these shares needn't show which atom is held most loosely.", "A separate calculation of its harmonic spectrum, by frozen waves, found no imaginary mode at its own wavevectors.", "The remaining notes are on the crystal's structure and ground state.", "At its size, the gap in r²SCAN+rVV10 is typically 20 to 40% too narrow, by our tests, and can be under half the real one."]}, "run_times": {"this_property": ["Drawing of randomly displaced supercells: 1 s on 4 vCPUs (Intel Xeon).", "r²SCAN+rVV10 single point, 94 runs: from 8 s (36 atoms, 6 k-points) to 36 s (60 atoms, 12 k-points) on 16 vCPUs (AMD EPYC), summing to 25 min.", "r²SCAN DFPT permittivity and Born charges with their ground state (12 atoms, 80 k-points, 288-point k-mesh for the density and further k-points of its own for the field's response): 52 s on 16 vCPUs (AMD EPYC).", "phono3py and FourPhonon, phonon Boltzmann transport with three-phonon scattering and randomly sampled four-phonon processes, after a fit of force constants to given forces (12 atoms, 891 three-phonon q-points): 3.9 min on 16 vCPUs (AMD EPYC).", "Together these used 7.8 vCPU-hours."]}}